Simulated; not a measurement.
{"formula": "Mg4InBi", "space_group": "P4/mmm", "property": "optical response and colour of a metal", "method": {"name": "r²SCAN", "program": "dft", "known_error": "In our tests on 21 metals, its reflectance near 633 nm missed the measured one by 4 percentage points in the median, but by 19 to 28 in copper, TiN and AuAl₂, and in an earlier test by 38 in VN."}, "notes": ["The spectrum is that of independent particles, without local fields or spin–orbit coupling. The free electrons' damping isn't calculated, but taken as 0.1 eV. The transitions between bands are smeared by 0.1 eV, and their lifetimes, which would smooth peaks and dips, are left out.", "A reflectance is a flat surface's at normal incidence, and the colour is that of its mirror reflection in daylight. They and ε are means over polarisations. The film is free-standing and has that mean ε, and the sunlight is AM1.5G. The sphere is far smaller than the wavelength, and a value for a range is a mean over photon energy."], "caution": "Some of these results are doubtful; see the notes after them.", "values": {"unscreened_plasma_energy_of_free_electrons_eV": null, "polarisation_of_plasmon_and_onset": "none, as they are those of the mean ε", "lowest_plasmon_eV": null, "interband_onset_eV": null, "reflectance_percent": {"450 nm": 60, "550 nm": 58, "633 nm": 53, "650 nm": 52}, "permittivity_at_633_nm": {"ε1": 27, "ε2": 22}, "interband_ε2": {"0.5 eV": 5.1, "0.75 eV": 3.8, "1 eV": 4.3, "1.25 eV": 5.1, "1.5 eV": 9.1, "2 eV": 23, "3 eV": 28, "5 eV": 4.1}, "colour_CIELAB": {"L*": 80, "a*": -2, "b*": -4, "C*": 4}, "sunlight_absorbed_by_an_opaque_piece_percent": 49, "daylight_through_a_10_nm_film_percent": 12, "width_of_hyperbolic_range_eV": 0.0, "absorption_of_a_small_sphere_in_water_um2_per_um3": {"400 to 700 nm": 6.6, "700 to 1350 nm": 1.3}, "mean_interband_ε2_from_800_to_2500_nm": 5.1}, "structure": {"cell": {"a": 4.825, "c": 6.908}, "sites": [["Mg", "4i", 0, 0.5, 0.2288], ["In", "1a", 0, 0, 0], ["Bi", "1d", 0.5, 0.5, 0.5]], "relaxed_in": "r²SCAN", "starting_structure": "a calculated one from the Alexandria database"}, "ground_state": {"method": "r²SCAN", "program": "dft", "energy_above_hull_meV_per_atom": 13, "magnetic_order": "none"}, "notes_on_the_results": {"notes": ["In this method it is a semimetal, whose few free carriers depend on how the Fermi level is smeared. Their plasma energy comes out about 1.1 eV (1.2 across c and 1.0 along c), which is too rough to count as a value, and the plasmon gets none either.", "Up to 8 eV, the mean ε₂ of the transitions between bands has a local peak of 38 at 2.4 eV. It is already over 1 at 0.3 eV, the lowest energy that is looked at, so no onset is given.", "The absorption of a small sphere of it in water has no strong, clear peak between 0.5 and 5 eV, but rises to 99 μm² per μm³ by 5 eV. The sphere's plasmon needs ε₁ near −3.5 and a small ε₂.", "From 2.59 eV to 2.91 eV, ε₁ is negative for one polarisation and positive for another. But to count as hyperbolic it has to be larger in size than ε₂ in both, and no such range is 0.05 eV wide. Within that stretch it comes nearest at 2.72 eV, where ε is 5.3 + 27i across c and −9.9 + 42i along c."]}, "run_times": {"this_property": ["r²SCAN single point with independent-particle optics (6 atoms, 392 k-points, 196-point k-mesh for the optics, 80 bands, k·p interpolation between the k-points): 40 s on 4 vCPUs (AMD EPYC)."]}}